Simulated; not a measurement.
{"formula": "Cs2S2O6", "space_group": "P6_3mc", "property": "surface energy and band edges", "of": {"face": "(0 0 0 1)", "terminations": ["3 O, with S at 0.35 Å and Cs at 0.57 Å beneath it as cut", "Cs, with 3 O at 0.73 Å beneath it as cut"]}, "method": {"name": "r²SCAN on a slab", "program": "dft"}, "notes": ["The cut breaks 17.2 Cs–O (3.16 to 3.80 Å) bonds per nm², for the two new faces together.", "The slab's two sides differ, so its energy and stress are their means, and any pair of numbers is in the order of the terminations.", "The slab is bare and stoichiometric. A learned potential (PET-OMat) chose its cut.", "The remaining notes are on the crystal's structure and ground state.", "The gap in r²SCAN is typically 20 to 30% too narrow, by our tests."], "caution": "Some of these results are doubtful; see the notes after them.", "values": {"mean_surface_energy_J_per_m2": null, "ionisation_energy_eV": null, "electron_affinity_eV": null}, "structure": {"cell": {"a": 6.349, "c": 11.672}, "sites": [["Cs", "2a", 0, 0, 0], ["Cs", "2b", "1/3", "2/3", 0.2395], ["S", "2b", "1/3", "2/3", 0.7207], ["S", "2b", "1/3", "2/3", 0.9053], ["O", "6c", 0.2044, 0.7956, 0.6909], ["O", "6c", 0.4619, 0.5381, 0.9376]], "relaxed_in": "r²SCAN", "starting_structure": "a measured one from the Crystallography Open Database", "slab": {"atoms": 40, "thickness_A": 23.3, "surface_cell": {"a": 6.35, "b": 6.35, "gamma": 120.0}}}, "ground_state": {"method": "r²SCAN", "program": "dft", "energy_above_hull_meV_per_atom": 18, "magnetic_order": "none"}, "notes_on_the_results": {"notes": ["Those differ slightly, which adds to the error of any difference between the runs, and can by itself fail a check.", "As cut, the slab has an electric field inside, from a polar cut or from charge that passes between its sides, and it wasn't relaxed. Another termination of this face needn't have one. Such a field tilts a slab's levels, and makes its energy depend on its thickness. So its figures are unreliable, and none is given as a value."], "on_the_method": {"known_error": "None applies, since it gives no value."}}, "run_times": {"this_property": ["The learned potential PET-OMat, first guess at the structure, which DFT may not use (20 atoms): 15 s on 4 vCPUs (AMD EPYC).", "The learned potential PET-OMat, screening and relaxations of candidate slabs, 5 runs (at most 128 atoms): from 1.8 min (1 face) to 15 min (12 faces) on 16 vCPUs (AMD EPYC), summing to 32 min.", "r²SCAN relaxation in a fixed cell, 6 runs (cell with vacuum): from 37 s (40 atoms, 6 k-points, 7 steps) to 1.8 min (120 atoms, 4 k-points, 6 steps) on 16 vCPUs (AMD EPYC), summing to 5.8 min.", "r²SCAN single point, 22 runs: from 10 s (40 atoms, 24 k-points) to 10 min (200 atoms, 20 k-points, cell with vacuum) on 16 vCPUs (AMD EPYC), summing to 44 min.", "r²SCAN single point, 8 runs: from 8 s (20 atoms, 48 k-points) to 59 s (40 atoms, 20 k-points) on 4 vCPUs, summing to 3.5 min.", "r²SCAN single point (200 atoms, 25 k-points, cell with vacuum): 8.9 min on 32 vCPUs (AMD EPYC).", "r²SCAN single point with band energies, 3 runs (cell with vacuum): from 55 s (60 atoms, 8 k-points, bands at 14 k-points) to 2.8 min (120 atoms, 4 k-points, bands at 12 k-points) on 16 vCPUs (AMD EPYC), summing to 4.8 min.", "r²SCAN single point with band energies, 2 runs (20 atoms, bands at 1 k-point): 10 s (18 k-points) and 10 s (32 k-points) on 4 vCPUs (AMD EPYC).", "HSE06 single point (20 atoms, 18 k-points): 11 s on 16 vCPUs (AMD EPYC).", "HSE06 single point, 3 runs (4 k-points, cell with vacuum): from 40 s (40 atoms) to 4.0 min (80 atoms) on 16 vCPUs (AMD EPYC), summing to 5.5 min.", "r²SCAN single point (40 atoms, 16 k-points, cell with vacuum): 1.7 min on 4 vCPUs (Intel Xeon).", "r²SCAN single point (40 atoms, 81 k-points, cell with vacuum): 53 s on 16 vCPUs (AMD EPYC).", "Together these used 30 vCPU-hours.", "These runs were for 9 cuts of its faces together."]}}